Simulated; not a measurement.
{"material": "amorphous WO₃", "defect": "As in place of W", "method": "These results are calculated by density functional theory, in the hybrid HSE06 unless a key names another functional. The film is modelled by 6 periodic cells, with no surface, which were chosen from 7 for a low energy and a wide gap. First the learned potential PET-MAD-S 1.6 quenched them from the melt at about 70 K/ps, with springs to keep hot anions from pairing. r²SCAN then aged each by keeping whichever of over 100 local disturbances lowered it, and r²SCAN+rVV10 relaxed it to zero stress. Plain r²SCAN then relaxed its atoms once more. Each site is a random W atom of a cell. The film only relaxes about the defect, and isn't melted or annealed with it, so an impurity that was there during growth may be bonded otherwise. Our plane-wave PAW DFT code relaxed each charge at fixed volume and spin, first in r²SCAN (500 eV) from distorted starts and from the neighbouring charges' structures, and then in HSE06 (450 eV) from the best of those, at Γ. Spin–orbit coupling and zero-point motion are left out. Charged cells have Kumagai and Oba's correction, and vertical levels that of Gake et al., both in our own code, with the film's dielectric constants from perturbation theory in r²SCAN, at Γ in one to three of its cells.", "known_error": "In our tests, mostly on vacancies, H and main-group guests in oxides and nitrides, a site's thermodynamic level in HSE06 moved by 0.05 eV in VASP at the same structures (root mean square), by 0.2 in a cell four times as large, and by 0.2 with 60% more starts, which moved a mean of six sites by 0.1. Most hardly moved, and a few by 1 eV or more. Those starts moved HSE06's vertical levels by 0.4 eV, and formation energies in both HSE06 and r²SCAN by 0.2, apart from two sites in Si₃N₄. Where we compared them, HSE06's gaps of such cells lay from about 1.5 eV under measured ones (SiO₂ and AlN) to about 1 over (Nb₂O₅), so whether a level near an edge is in a real film's gap isn't settled.", "check_against_measurements": "In HSE06, eleven vertical levels in amorphous oxides were 0.9 eV from measured absorption, photoemission and detrapping energies (root mean square), which misses our bar of 0.6, though an absorption also has the attraction that these leave out. The error in a change was 1.2 eV, against 2.1 for predicting none. HSE06's thermodynamic levels in two silicate glasses failed against redox potentials in melts: under 80% of pairs were in order, and changes were worse than predicting none. A melt compensates each charge and these cells don't, and the errors follow the defect's charge, by about 1 eV for each unit.", "definitions": "A level is the Fermi level at which two relaxed charges are equal in energy, whatever barrier lies between them. A vertical level keeps the atoms of its first charge, and has no attraction between electron and hole. Each method's edges are its own highest filled and lowest empty levels of the same cell with nothing added. They can be tail states, and they and the film's own traps can lie on the miscoordinated atoms that a fast quench leaves. U is the level at which a charge gains an electron less that at which it loses one. It is given only at sites where every carrier is on or beside the defect, and the spin on the As changes in both steps with no bond between anions made or broken, so its mean needn't be the difference of the mean levels. A carrier counts as spread if under about half of it lies in a sphere of 15 atoms' volume. So small a cell can't hold a shallow, hydrogen-like state. A state with no unpaired electron is spin-restricted. Each method has its own state of each charge, which is the lowest that it found, except that one with a spread carrier has to be 0.7 eV lower to count, and one with a carrier trapped elsewhere 0.5 eV. Charges that weren't tried can be lower, as the film itself can trap further carriers. A bond is any contact within 0.45 Å of the covalent radii's sum that no third atom bridges at over 80°. Formation energies have the Fermi level at the method's own valence edge, and exchange atoms with black As and bcc W. They leave out what the glass itself gained, where undoing the defect shows a gain. If the As held all the change, its formal valence would be the charge plus 6. An atom's spin or share is that in its Voronoi cell.", "charges_tried": ["0", "−1", "−2", "−3"], "site": "2 of 6", "place_angstrom": [3.12, 11.07, 13.69], "bonds_of_the_W_that_was_there_in_r2scan": "O at 1.76, O at 1.87, O at 1.88, O at 1.91, O at 2.06, O at 2.07 Å", "the_host_cells_atoms_by_number_of_bonds_in_r2scan": {"O": {"1": 19, "2": 58, "3": 4}, "W": {"5": 15, "6": 12}}, "structure_before_relaxing_made_from_the_r2scan_host": {"lattice_angstrom": [[9.794, -2.125, -1.981], [-2.135, 13.825, -0.435], [-2.049, -0.356, 15.87]], "positions_angstrom": {"O1": [0.78, 3.39, 9.56], "O2": [3.49, 8.09, 4.12], "O3": [7.04, 2.74, 9.49], "O4": [1.78, 6.83, 13.03], "O5": [-0.27, 7.88, 4.5], "O6": [2.2, 2.24, 11.39], "O7": [0.36, 8.74, 12.01], "O8": [5.17, 2.15, 13.73], "O9": [0.74, 8.05, 9.53], "O10": [2.7, 1.98, 8.86], "O11": [0.16, 4.12, 12.23], "O12": [7.6, 4.04, 3.63], "O13": [1.6, 5.73, 10.34], "O14": [3.06, 12.86, 13.17], "O15": [6.7, 0.85, 7.59], "O16": [-3.79, 3.27, 6.78], "O17": [1.76, 8.35, 6.34], "O18": [1.14, 0.55, 2.62], "O19": [4.11, 7.85, 7.88], "O20": [4.82, 11.45, 7.98], "O21": [-0.67, 11.83, 12.25], "O22": [6.52, 8.84, 3.23], "O23": [2.65, 3.65, 4.34], "O24": [5.3, 9.58, 9.91], "O25": [6.31, 9.47, 0.43], "O26": [5.66, 7.58, 5.26], "O27": [7.62, 1.53, 2.69], "O28": [-0.51, 7.17, 7.31], "O29": [4.57, 9.78, -1.5], "O30": [6.61, 11.49, 11.21], "O31": [6.63, 1.05, 11.46], "O32": [2.16, 10.66, 11.9], "O33": [4.09, 12.03, 10.43], "O34": [2.71, 9.66, 9.32], "O35": [6.29, 10.6, 5.08], "O36": [6.04, -1.4, 5.83], "O37": [7.24, 10.96, 8.69], "O38": [0.91, 2.49, 6.71], "O39": [-0.95, 12.37, 6.04], "O40": [4.49, 6.76, 13.22], "O41": [4.12, 0.53, 11.91], "O42": [4.49, 6.75, 10.45], "O43": [-1.43, 12.28, 0.73], "O44": [1.27, 5.13, 7.83], "O45": [3.73, 10.32, 1.22], "O46": [3.11, 4.63, 12.0], "O47": [-1.84, 11.45, 8.54], "O48": [4.05, 9.77, 6.14], "O49": [-1.33, 9.64, 6.51], "O50": [4.67, 7.76, 1.75], "O51": [3.35, -2.22, 14.69], "O52": [6.8, 6.34, 3.0], "O53": [5.23, 2.81, 2.49], "O54": [-1.17, 12.67, 15.07], "O55": [3.34, 6.13, 5.99], "O56": [4.64, 10.45, 12.72], "O57": [8.07, -0.23, 9.7], "O58": [1.12, 7.19, -2.17], "O59": [-1.34, 3.92, 7.62], "O60": [4.84, 0.87, 9.53], "O61": [8.77, 12.58, -2.27], "O62": [6.22, 11.8, -0.82], "O63": [7.95, -0.48, 4.18], "O64": [2.14, -0.45, 10.26], "O65": [5.45, 3.62, 5.12], "O66": [0.21, 10.73, 9.99], "O67": [8.89, 9.77, 1.45], "O68": [9.02, -2.04, 2.27], "O69": [4.41, 5.65, 3.75], "O70": [6.64, -0.77, 1.62], "O71": [-0.5, 9.56, 14.3], "O72": [-0.48, 2.97, 0.3], "O73": [-2.44, 10.33, 10.89], "O74": [-2.66, 11.1, 14.05], "O75": [-1.06, 5.86, 9.65], "O76": [9.3, 0.35, 1.03], "O77": [1.97, 3.11, 1.66], "O78": [3.4, 3.76, 6.96], "O79": [1.06, 7.68, 15.47], "O80": [2.87, 8.23, 11.2], "O81": [6.25, 12.9, 6.28], "W82": [-1.37, 7.89, 5.78], "W83": [4.08, 8.39, 9.59], "W84": [7.8, 10.71, 0.57], "W85": [3.86, 4.46, 5.2], "W86": [0.3, 6.44, 8.84], "W87": [5.02, 11.34, 6.17], "W88": [3.14, 0.95, 10.46], "W89": [7.45, 0.43, 5.83], "W90": [0.37, 7.89, 13.74], "W91": [-0.54, 11.38, 13.96], "W92": [6.66, 1.11, 9.43], "W93": [7.64, 9.24, 4.65], "W94": [8.11, -0.36, 2.34], "W95": [0.65, 2.07, 1.54], "W96": [-1.53, 11.64, 10.33], "W97": [1.44, 4.02, 11.14], "W98": [1.84, 3.31, 7.85], "W99": [6.46, 2.58, 3.63], "W100": [1.38, 9.58, 10.7], "W101": [4.5, 9.05, 0.44], "W102": [3.37, 8.0, 5.96], "W103": [5.62, 11.82, 9.71], "W104": [3.34, 6.47, 12.02], "W105": [5.26, 7.28, 3.53], "W106": [-3.26, 12.57, 14.91], "W107": [5.8, 0.74, 13.03], "As108": [3.12, 11.07, 13.69]}}, "gap_in_hse06_ev": 3.94, "gap_in_r2scan_ev": 2.89, "levels": [{"charges": "0/−1", "above_valence_edge_in_hse06_ev": 1.03, "below_conduction_edge_in_hse06_ev": 2.9, "above_valence_edge_in_r2scan_ev": 0.52, "notes_on_hse06": ["Here the spin changes on the atoms beside the As, and hardly on the As itself."]}, {"charges": "−1/−2", "above_valence_edge_in_hse06_ev": 4.04, "below_conduction_edge_in_hse06_ev": -0.1, "above_valence_edge_in_r2scan_ev": 3.07, "notes_on_hse06": ["Here it lies above the conduction edge, so charge −2 is at best metastable."]}, {"charges": "−2/−3", "above_valence_edge_in_hse06_ev": 2.46, "below_conduction_edge_in_hse06_ev": 1.48, "above_valence_edge_in_r2scan_ev": 1.9}, {"charges": "−1/−3", "above_valence_edge_in_hse06_ev": 3.25, "below_conduction_edge_in_hse06_ev": 0.69, "above_valence_edge_in_r2scan_ev": 2.49}], "vertical_levels": [{"from_charge": "0", "to_charge": "−1", "above_valence_edge_in_hse06_ev": 3.1, "below_conduction_edge_in_hse06_ev": 0.84}, {"from_charge": "−2", "to_charge": "−1", "above_valence_edge_in_hse06_ev": 1.95, "below_conduction_edge_in_hse06_ev": 1.99}, {"from_charge": "−2", "to_charge": "−3", "above_valence_edge_in_hse06_ev": 4.3, "below_conduction_edge_in_hse06_ev": -0.36, "notes_on_hse06": ["Here it lies within the conduction band."]}, {"from_charge": "−3", "to_charge": "−2", "above_valence_edge_in_hse06_ev": 1.19, "below_conduction_edge_in_hse06_ev": 2.75}], "u_by_charge_in_hse06_ev": {"−2": -1.58}, "states_in_hse06": [{"charge": "0", "unpaired_electrons": 1, "carriers": "on or beside the defect", "lowest_of_the_charges_tried_at_fermi_levels": "below 1.03 eV", "formation_energy_in_r2scan_ev": 6.39, "bonds_of_the_added_As": "O at 1.77, O at 1.77, O at 1.78, O at 1.79, O at 1.88, O at 1.95 Å", "atoms_with_most_spin": [{"atom": "O62", "spin": 0.83, "from_the_added_atom_angstrom": 1.8, "bonds": "As at 1.79, W at 2.67 Å"}, {"atom": "O14", "spin": 0.1, "from_the_added_atom_angstrom": 1.8, "bonds": "As at 1.77, W at 1.87 Å"}], "other_minima": [{"uncorrected_energy_over_this_in_hse06_ev": -0.39, "unpaired_electrons": 1, "carriers": "some trapped elsewhere in the film"}], "unpaired_electrons_tried_in_either_method": [1], "starts": {"HSE06": 3, "r²SCAN": 11}, "largest_force_ev_per_angstrom": 0.017, "relaxed_positions_of_atoms_that_moved_over_0.15_angstrom": {"O8": [4.97, 1.86, 13.74], "O14": [3.26, 12.62, 13.14], "O17": [1.78, 8.49, 6.18], "O23": [2.57, 3.76, 4.28], "O25": [6.35, 9.63, 0.35], "O41": [4.06, 0.28, 11.86], "O50": [4.8, 7.87, 1.73], "O56": [4.57, 10.33, 12.8], "O62": [5.86, 11.8, -0.84], "O67": [8.96, 9.93, 1.51], "W106": [-3.43, 12.56, 14.93], "W107": [5.74, 0.55, 13.01], "As108": [2.88, 10.95, 13.57]}}, {"charge": "−1", "unpaired_electrons": 0, "lowest_of_the_charges_tried_at_fermi_levels": "above 1.03 eV and below 3.25 eV", "formation_energy_in_r2scan_ev": 6.92, "correction_included_in_hse06_ev": 0.11, "bonds_of_the_added_As": "O at 1.67, O at 1.68, O at 1.69, O at 1.70 Å", "other_minima": [{"uncorrected_energy_over_this_in_hse06_ev": 0.24, "unpaired_electrons": 0}], "unpaired_electrons_tried_in_either_method": [0], "starts": {"HSE06": 2, "r²SCAN": 11}, "largest_force_ev_per_angstrom": 0.043, "relaxed_positions_of_atoms_that_moved_over_0.15_angstrom": {"O2": [3.45, 8.15, 3.99], "O3": [7.13, 2.58, 9.67], "O7": [0.33, 8.45, 11.8], "O8": [4.89, 1.84, 13.71], "O9": [0.89, 7.92, 9.29], "O11": [0.23, 3.93, 12.27], "O12": [7.43, 4.07, 3.59], "O14": [2.96, 12.53, 13.25], "O17": [1.71, 8.47, 6.15], "O18": [1.32, 0.81, 2.72], "O19": [4.04, 7.92, 7.73], "O21": [-0.51, 11.87, 12.16], "O23": [2.5, 3.77, 4.26], "O25": [6.49, 9.72, 0.52], "O28": [-0.52, 7.01, 7.2], "O29": [4.82, 10.21, -1.43], "O31": [6.5, 0.84, 11.55], "O32": [2.0, 10.53, 11.88], "O33": [4.07, 11.87, 10.4], "O39": [-0.88, 12.23, 6.23], "O40": [4.62, 6.7, 12.98], "O41": [4.01, 0.18, 11.87], "O42": [4.37, 6.68, 10.23], "O43": [-1.18, 12.48, 0.88], "O45": [3.88, 10.44, 1.32], "O47": [-2.01, 11.26, 8.62], "O48": [4.01, 9.83, 5.99], "O50": [4.79, 7.89, 1.65], "O51": [3.06, -2.15, 15.05], "O53": [5.09, 2.65, 2.49], "O54": [-1.19, 13.0, 14.79], "O55": [3.21, 6.2, 5.88], "O56": [4.81, 10.54, 12.82], "O58": [1.29, 7.12, -2.01], "O59": [-1.32, 3.93, 7.77], "O61": [8.82, 12.73, -2.22], "O62": [6.62, 12.14, -0.67], "O64": [2.07, -0.49, 10.09], "O65": [5.3, 3.69, 5.02], "O66": [0.14, 10.6, 9.92], "O67": [9.08, 10.04, 1.58], "O68": [9.2, -1.83, 2.41], "O71": [-0.46, 9.53, 13.99], "O72": [-0.68, 2.87, 0.34], "O73": [-2.37, 10.24, 11.06], "O74": [-2.54, 11.09, 14.34], "O75": [-1.12, 5.99, 9.69], "O76": [9.34, 0.54, 1.14], "O77": [1.77, 3.37, 1.55], "O79": [1.34, 8.01, 15.29], "W84": [7.99, 10.97, 0.7], "W85": [3.72, 4.55, 5.12], "W92": [6.67, 0.98, 9.5], "W94": [8.17, -0.23, 2.4], "W101": [4.7, 9.28, 0.43], "W102": [3.31, 8.08, 5.8], "W103": [5.62, 11.67, 9.74], "W106": [-3.04, 12.7, 15.05], "W107": [5.61, 0.46, 13.06], "As108": [3.68, 11.16, 13.93]}}, {"charge": "−2", "unpaired_electrons": 1, "carriers": "on or beside the defect", "formation_energy_in_r2scan_ev": 9.99, "correction_included_in_hse06_ev": 0.3, "bonds_of_the_added_As": "O at 1.70, O at 1.81, O at 1.86, O at 1.99 Å", "atoms_with_most_spin": [{"atom": "As108", "spin": 0.35}, {"atom": "O62", "spin": 0.13, "from_the_added_atom_angstrom": 1.7, "bonds": "As at 1.70, W at 2.33 Å"}, {"atom": "O29", "spin": 0.11, "from_the_added_atom_angstrom": 2.0, "bonds": "W at 1.92, As at 1.99, W at 2.44 Å"}], "unpaired_electrons_tried_in_either_method": [1], "starts": {"HSE06": 2, "r²SCAN": 12}, "largest_force_ev_per_angstrom": 0.023, "relaxed_positions_of_atoms_that_moved_over_0.15_angstrom": {"O7": [0.49, 8.84, 12.11], "O29": [4.45, 9.71, -1.38], "O31": [6.58, 0.91, 11.44], "O32": [2.14, 10.88, 11.78], "O39": [-0.9, 12.24, 6.13], "O42": [4.36, 6.74, 10.34], "O47": [-1.92, 11.32, 8.58], "O54": [-1.05, 12.77, 15.03], "O56": [4.82, 10.24, 12.6], "O58": [1.21, 7.3, -2.13], "W90": [0.46, 7.99, 13.88], "As108": [2.95, 11.19, 13.94]}}, {"charge": "−3", "unpaired_electrons": 0, "carriers": "on or beside the defect", "lowest_of_the_charges_tried_at_fermi_levels": "above 3.25 eV", "formation_energy_in_r2scan_ev": 11.89, "correction_included_in_hse06_ev": 0.59, "bonds_of_the_added_As": "O at 1.75, O at 1.79, O at 1.88 Å", "unpaired_electrons_tried_in_either_method": [0, 2], "starts": {"HSE06": 1, "r²SCAN": 22}, "largest_force_ev_per_angstrom": 0.016, "relaxed_positions_of_atoms_that_moved_over_0.15_angstrom": {"O2": [3.48, 8.12, 3.95], "O3": [7.21, 2.63, 9.54], "O7": [0.45, 8.86, 12.24], "O8": [5.43, 2.24, 13.74], "O10": [3.02, 2.32, 9.04], "O11": [0.18, 3.98, 12.32], "O13": [1.44, 5.7, 10.41], "O14": [3.12, 13.07, 13.34], "O17": [1.75, 8.5, 6.08], "O18": [1.32, 0.52, 2.73], "O19": [3.97, 7.98, 7.76], "O21": [-1.01, 11.49, 12.19], "O25": [6.12, 9.77, 0.43], "O29": [4.21, 9.37, -1.39], "O31": [6.8, 0.9, 11.47], "O32": [2.03, 10.98, 11.68], "O34": [2.54, 9.67, 9.29], "O37": [7.2, 10.72, 8.6], "O38": [1.11, 2.43, 6.88], "O39": [-0.89, 12.26, 6.12], "O40": [4.48, 6.77, 13.04], "O41": [4.28, 0.68, 11.96], "O42": [4.2, 6.76, 10.26], "O45": [3.46, 10.26, 1.16], "O47": [-1.99, 11.21, 8.52], "O48": [4.06, 9.84, 5.94], "O51": [3.03, -2.2, 14.56], "O54": [-1.29, 12.51, 15.07], "O55": [3.25, 6.21, 5.87], "O56": [4.71, 10.79, 12.72], "O57": [8.2, -0.34, 9.63], "O61": [8.95, 12.58, -2.24], "O62": [6.7, 12.25, -0.77], "O64": [2.38, -0.32, 10.2], "O66": [-0.03, 10.54, 9.99], "O67": [8.74, 9.72, 1.43], "O70": [6.8, -0.7, 1.51], "O71": [-0.66, 9.41, 14.48], "O72": [-0.27, 3.03, 0.33], "O73": [-2.79, 9.99, 10.77], "O74": [-2.97, 11.04, 14.09], "O75": [-1.22, 5.94, 9.59], "O76": [9.5, 0.45, 1.15], "O77": [2.1, 3.02, 1.7], "O79": [0.85, 7.41, 15.71], "W83": [3.9, 8.46, 9.48], "W88": [3.32, 1.05, 10.52], "W90": [0.39, 7.83, 13.99], "W91": [-0.72, 11.19, 13.96], "W92": [6.8, 1.01, 9.46], "W95": [0.79, 1.98, 1.58], "W96": [-1.76, 11.26, 10.36], "W98": [1.98, 3.4, 7.94], "W100": [1.33, 9.67, 10.87], "W102": [3.35, 8.08, 5.76], "W107": [6.02, 0.78, 13.12], "As108": [3.43, 11.41, 13.94]}}]}